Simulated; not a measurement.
{"formula": "ThCoSn", "space_group": "P-62m", "property": "surface energy and work function", "of": {"face": "(0 0 0 1)", "terminations": ["Th3Co, with Co2Sn3 at 2.03 Å beneath it as cut", "Co2Sn3, with Th3Co at 2.03 Å beneath it as cut"]}, "method": {"name": "r²SCAN on a slab", "program": "dft", "known_error": "In our r²SCAN tests, work functions were 0.2 eV too low on average and up to 0.7 (37 faces of 16 crystals), and five elements' mean surface energies within 21% of measurement; compounds' are untested."}, "notes": ["The slab has no spin, so any moment that Co would take up at the face is left out.", "The surface stress is rough: in our test on one face of a metal, it went from 0.8 to 1.9 N/m with the mesh and the thickness.", "The cut breaks 19.3 Th–Sn (3.20 to 3.34 Å), 12.9 Th–Co (3.00 Å) and 6.4 Co–Sn (2.72 Å) bonds per nm², for the two new faces together.", "The slab's two sides differ, so its energy and stress are their means, and any pair of numbers is in the order of the terminations.", "The slab is bare and stoichiometric. A learned potential (PET-OMat) chose its cut and starting positions, from which r²SCAN relaxed it, with its middle held. A reconstruction may have been missed, and no other thickness was tried.", "The values leave out spin–orbit coupling."], "structure": {"cell": {"a": 7.339, "c": 4.053}, "sites": [["Th", "3f", 0.4142, 0, 0], ["Co", "1a", 0, 0, 0], ["Co", "2d", "1/3", "2/3", 0.5], ["Sn", "3g", 0.7523, 0, 0.5]], "relaxed_in": "r²SCAN", "starting_structure": "a calculated one from the Materials Project", "slab": {"atoms": 27, "thickness_A": 12.2, "surface_cell": {"a": 7.34, "b": 7.34, "gamma": 120.0}}}, "values": {"mean_surface_energy_J_per_m2": 1.67, "work_function_eV": [3.2, 4.72], "mean_tensile_surface_stress_averaged_over_directions_N_per_m": 2.4, "outer_atoms_move_out_from_slab_middle_A": [{"Th": -0.01, "Co": -0.21}, {"Co": -0.35, "Sn": 0.1}]}, "ground_state": {"method": "r²SCAN", "program": "dft", "energy_above_hull_meV_per_atom": 0, "magnetic_order": "none"}, "run_times": {"this_property": ["The learned potential PET-OMat, first guess at the structure, which DFT may not use (9 atoms): 9 s on 4 vCPUs (Intel Xeon).", "The learned potential PET-OMat, screening and relaxations of candidate slabs, 3 runs (at most 112 atoms): from 26 s (1 face) to 3.4 min (11 faces) on 16 vCPUs (AMD EPYC), summing to 4.5 min.", "r²SCAN relaxation in a fixed cell, 4 runs (cell with vacuum): from 26 s (18 atoms, 45 k-points, 6 steps) to 92 s (36 atoms, 25 k-points, 5 steps) on 16 vCPUs, summing to 4.1 min.", "r²SCAN single point, 5 runs: from 20 s (27 atoms, 64 k-points, cell with vacuum) to 1.9 min (36 atoms, 56 k-points, cell with vacuum) on 16 vCPUs (AMD EPYC), summing to 5.8 min.", "r²SCAN single point, 3 runs (9 atoms): from 42 s (1,024 k-points) to 2.4 min (1,232 k-points) on 4 vCPUs (Intel Xeon), summing to 5.3 min.", "Together these used 4.2 vCPU-hours.", "These runs were for 4 cuts of its faces together."]}}